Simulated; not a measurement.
{"property": "capture of carriers at a defect's level", "host": "α-Al₂O₃", "formula": "Al2O3", "space_group": "R-3c", "defect": "Ge on a site of Al next to Mg on a site of Al", "symbol": "Ge_Al–Mg_Al", "level": "(-1/-2)", "series": ["Capture at the levels of Ge_Al–Mg_Al in α-Al₂O₃", "Capture at the (-1/-2) level of Ge_Al in α-Al₂O₃, alone and with a neighbouring defect", "Capture at the (-1/-2) level of Mg_Al in α-Al₂O₃, alone and with a neighbouring defect"], "method": "Every value is calculated by DFT, and not measured, in our plane-wave PAW DFT code. Each is under its method's name: the screened hybrid HSE06; DD-r²SCAN, which is r²SCAN with a share of 1/ε∞ = 0.322 of unscreened exact exchange; the middle-range hybrid HISS; or plain r²SCAN, whose gap is too narrow. The cell has 190 sites, on r²SCAN's lattice, with one mean-value k-point and smooth cutoffs centred on 510 eV (HSE06 and HISS) and 540 eV (DD-r²SCAN and r²SCAN). Each charge's start came from a search of many sites, shapes and spins in r²SCAN and HSE06, on an earlier build. HSE06 relaxed those starts. To find two states that a downhill path joins, one charge's structure is then given the other charge and relaxed. Each method relaxed both states at those spins, and followed each along the line through the minima, with closed shells kept unpolarised. Lower electronic states were searched for at both minima's structures, and not at the other points. The points take a looser SCF tolerance than the default, which moved a test's energy by under 0.2 meV. Where the carrier leaves its orbital on the defect, the difference of the two curves is extended as a straight line. Levels have Kumagai and Oba's correction (Phys. Rev. B 89, 195205), and count from that method's own band edges. The ions beyond the cell are added, as a second vibration that a point charge displaces, to the relaxation energies, Huang–Rhys factors, light, barriers and cross-sections. Cross-sections follow Alkauskas, Yan and Van de Walle (Phys. Rev. B 90, 075202), on each method's anharmonic curves. All take HSE06's electron–phonon coupling with the bands within 26 meV of the edge, uncorrected for the cell's charge, and a point charge's Sommerfeld factor at HSE06's harmonic mean mass. That analysis is by our own code. There is no spin–orbit coupling, dispersion term, vibrational entropy or narrowing of the gap by vibrations.", "lab_check": {"result": "This kind missed most of the marks that were set before it was compared with measurements. Only its levels passed. The figures are HSE06's, mostly for Si, Ge and GaN, and no gate oxide or silicon nitride was checked.", "levels": "Passed in HSE06 and DD-r²SCAN, and missed in the other two. 55 of 57 were found, and missed by 0.13 eV on average (10% of the gap), and by up to 0.67. DD-r²SCAN's missed by 0.13, HISS's by 0.18 and r²SCAN's by 0.28. Differences within a host missed by 0.14 eV, which is 90% of their mean size, though those over 0.2 eV had the right sign in 93% of pairs. The only three in oxides (Ga₂O₃ and ZnO) were all about 0.4 eV too shallow (34 to 71% of their depth). HSE06's gaps of GaN and AlN are 8% too narrow, and the other hybrids' 5 to 16% too wide. Oxides' gaps may be further off.", "relaxation_energies": "Missed. 20 were too large by 0.17 eV on average (53% of the measured mean), as an offset and not a factor, and the other hybrids' were larger still. In GaN about 0.07 eV of that comes from how the measured ones are defined. Changes within a host were good to 28%, and those over 0.1 eV had the right sign in 96% of pairs. Ten phonon energies were 37% too low, largely as they leave out the ions beyond the cell.", "light": "Missed. All 16 energies were too low, by 0.45 eV on average (17%; DD-r²SCAN's missed by 12% and HISS's by 11%) and by up to 1.3 in ZnO, though changes over 0.2 eV within a host all had the right sign. Ten widths in GaN were within 11% on average, but their order was unreliable.", "cross_sections": "Missed badly. 30 of 44 got a value. The 16 that release under three times their relaxation energy were off by a median factor of 10, and by up to 10⁵. The other 14 were off by a median factor of about 6,000, and by up to 10¹⁰ or more, nearly all too low, as were all 7 at attractive centres.", "barriers": "Missed. The cross-sections' own had a value for only 11, which missed by 0.02 eV on average, or as much as their size. Of the 16 classical barriers on the curves, 8 were under 0.1 eV, and the rest were 0.12 to 2.3 eV. So a high barrier or a small cross-section here doesn't show that the real capture is slow."}, "known_error": "A random sample, of 69 levels of 25 defects, was repeated in HSE06 in a cell about twice as large, at one k-point. In gaps over 2 eV the levels moved by 0.3% of the gap on average, the relaxation energies by 1.5% of their mean and the barriers by 5% of theirs. In narrower gaps those were 1.3%, 7% and 27%, the last mostly in a few cases. Cross-sections typically moved under twofold, but at worst by over 10⁵ (in Ge). By the later, fuller set of those repeats, about one in nine distances between the minima, and one in seven Huang–Rhys factors, moved by 10% or more. Searching 26 crossings in all coordinates changed their barriers by about 20% of their mean, and lowered 5 by over 0.1 eV. In a small cell, VASP's HSE06 repeated 172 sums of the two relaxation energies to 0.3% of their mean in the wider gaps, and to 0.5% in the narrower. In one more it ended in another electronic state, and was 55% higher. A barrier that rests on an extended curve is rough. Searching 61 defects again, with three times the random moves, found a lower state at 7 of their 183 stable charges (4%).", "definitions": "Q is the mass-weighted distance along the straight line from the higher charge's minimum (x = 0) to the lower's (x = 1). A charge's relaxation energy is its energy at the other's structure above its own minimum. Its phonon energy is from the cell's curvature along Q about that minimum, and its Huang–Rhys factor counts the phonons in its relaxation. A barrier on the curves is the least classical energy at which the two states meet, with the carrier at its band's edge. Tunnelling or a crossing off the line can make a real activation energy far lower, and a repulsive centre's field adds to it. Marcus's is (released − λ)²/4λ, for the mean relaxation energy λ, where the two are within twofold. A capture is inverted if it releases more than the final charge's relaxation energy. Light's energies are vertical ones, between the level and that band's edge. They're given where they lie in the gap and both charges keep the carrier on the defect, and don't show that it glows. A width is at half height, for a Gaussian. It takes one vibration along the line for all those in the cell, and so is narrower than they would give wherever soft and stiff ones both take part. A cross-section is for direct capture by many phonons alone, into one final structure, and is the coefficient over √(3kT/m), with the density-of-states mass. It leaves out capture through excited or hydrogen-like states, other vibrations, Auger capture and light, so a real one can be far larger. The carrier is taken to be in its band, though many oxides trap holes by themselves. A host's atom between the sites, with an empty site beside it, has sometimes just swung aside by about 1 Å, with its bonds whole. A small v is a vacancy.", "notes_with_values_in_HSE06_unless_they_name_another_method": ["Some of these results are doubtful; see the notes after them."], "band_gap_eV": {"HSE06": 8.11, "DD-r²SCAN": 10.15, "HISS": 9.45, "r²SCAN": 7.15}, "level_above_valence_band_eV": {"HSE06": 5.66, "DD-r²SCAN": 6.82, "HISS": 6.31, "r²SCAN": 4.92}, "distance_between_the_minima_u½Å": {"HSE06": 2.24, "DD-r²SCAN": 2.32, "HISS": 2.28, "r²SCAN": 2.2}, "longest_move_of_an_atom_Å": {"HSE06": 0.2, "DD-r²SCAN": 0.2, "HISS": 0.21, "r²SCAN": 0.19}, "part_of_each_relaxation_energy_from_ions_beyond_the_cell_eV": 0.39, "states": [{"charge": -1, "net_spin_μB": 1, "structure_in_HSE06": "One Mg lies on a 6-fold site of Al, with 6 O at 1.94 to 2.11 Å. One Ge lies on a 6-fold site of Al, with 6 O at 1.87 to 2.19 Å. Those two atoms are 3.46 Å apart.", "relaxation_energy_eV": {"HSE06": 1.67, "DD-r²SCAN": 1.79, "HISS": 1.81, "r²SCAN": 1.6}, "phonon_energy_meV": {"HSE06": 48, "DD-r²SCAN": 49, "HISS": 49, "r²SCAN": 47}, "Huang_Rhys_factor": {"HSE06": 30.0, "DD-r²SCAN": 32.0, "HISS": 32.0, "r²SCAN": 29.0}}, {"charge": -2, "net_spin_μB": 0, "structure_in_HSE06": "One Mg lies on a 6-fold site of Al, with 6 O at 1.94 to 2.13 Å. One Ge lies 0.30 Å from a 6-fold site of Al, with 6 O at 1.95 to 2.39 Å. Those two atoms are 3.33 Å apart.", "relaxation_energy_eV": {"HSE06": 1.78, "DD-r²SCAN": 1.93, "HISS": 1.96, "r²SCAN": 1.71}, "phonon_energy_meV": {"HSE06": 48, "DD-r²SCAN": 48, "HISS": 49, "r²SCAN": 47}, "Huang_Rhys_factor": {"HSE06": 33.0, "DD-r²SCAN": 36.0, "HISS": 35.0, "r²SCAN": 31.0}}], "electron_capture": {"reaction": "Ge_Al–Mg_Al(-1) + e⁻ → Ge_Al–Mg_Al(-2)", "centre": "repulsive", "energy_released_eV": {"HSE06": 2.45, "DD-r²SCAN": 3.33, "HISS": 3.14, "r²SCAN": 2.23}, "barrier_on_the_curves_eV": {"HSE06": 0.07, "r²SCAN": 0.04}, "Marcus's_barrier_eV": {"HSE06": 0.08, "DD-r²SCAN": 0.29, "HISS": 0.21, "r²SCAN": 0.05}, "emitted_light_eV": {"HSE06": 0.67, "DD-r²SCAN": 1.4, "HISS": 1.18, "r²SCAN": 0.52}, "its_width_at_0_K_eV": {"DD-r²SCAN": 0.81, "HISS": 0.82}, "absorbed_light_that_frees_the_carrier_eV": {"HSE06": 4.12, "DD-r²SCAN": 5.12, "HISS": 4.95, "r²SCAN": 3.84}, "direct_multiphonon_cross_section_at_300_K_cm²": {"HSE06": 8.9e-17, "DD-r²SCAN": 1.5e-18, "HISS": 8e-18, "r²SCAN": 1.5e-16}, "its_range_among_the_hybrids_in_decades": 1.8, "in_HSE06": {"coupling_eV_per_u½Å": 0.086, "coupling_taken_at": "Ge_Al–Mg_Al(-2)", "Sommerfeld_factor_at_300_K": 0.011, "coefficient_at_300_K_cm³_per_s": 1.7e-09, "cross_section_cm²": {"150 K": 1.9e-17, "450 K": 2e-16}, "its_activation_energy_near_300_K_eV": 0.05}}, "hole_capture": {"reaction": "Ge_Al–Mg_Al(-2) + h⁺ → Ge_Al–Mg_Al(-1)", "centre": "attractive", "energy_released_eV": {"HSE06": 5.66, "DD-r²SCAN": 6.82, "HISS": 6.31, "r²SCAN": 4.92}, "barrier_on_the_curves_eV": {"HSE06": "over 2.5", "DD-r²SCAN": "over 2.5", "HISS": "over 2.5"}, "Marcus's_barrier_eV": {"HSE06": 2.24, "DD-r²SCAN": "over 2.5", "HISS": "over 2.5", "r²SCAN": 1.6}, "emitted_light_eV": {"HSE06": 3.99, "DD-r²SCAN": 5.02, "HISS": 4.5, "r²SCAN": 3.31}, "its_width_at_0_K_eV": {"HSE06": 0.73, "DD-r²SCAN": 0.75, "HISS": 0.76, "r²SCAN": 0.71}, "absorbed_light_that_frees_the_carrier_eV": {"HSE06": 7.44, "DD-r²SCAN": 8.75, "HISS": 8.27, "r²SCAN": 6.63}, "doubts_on_the_cross_section": "In HSE06 the capture releases over three times its relaxation energy, where one vibration gives far too little, and other routes usually take over. An attractive centre often captures much faster through its hydrogen-like states.", "direct_multiphonon_cross_section_at_300_K_cm²": {"HSE06": "under 1e-24", "DD-r²SCAN": "under 1e-24", "HISS": "under 1e-24", "r²SCAN": "under 1e-24"}, "in_HSE06": {"coupling_eV_per_u½Å": 0.05, "coupling_taken_at": "Ge_Al–Mg_Al(-1)", "Sommerfeld_factor_at_300_K": 31.0}}, "agreement_between_methods": {"the_level_lies": {"in the gap's upper half": "HSE06, DD-r²SCAN, HISS and r²SCAN"}, "the_lower_barrier_on_the_curves_is": {"the electron's": "HSE06, DD-r²SCAN, HISS and r²SCAN"}, "the_electron's_capture_is": {"inverted": "HSE06, DD-r²SCAN, HISS and r²SCAN"}, "the_hole's_capture_is": {"inverted": "HSE06, DD-r²SCAN, HISS and r²SCAN"}, "range_of_λ_among_the_hybrids_as_percent_of_its_mean": 9}, "atoms_in_HSE06": {"orbital_that_takes_the_carrier": "By Löwdin's projections at x = 0.5 and one k-point, which can make like atoms differ, it has 44% on Ge1 (mostly s), 12% on O6 (mostly p), 11% on O5 (mostly p) and 11% on O1 (mostly p), and 1% on the half of the atoms that is furthest from the defect.", "bonds_and_near_distances_that_change_most_Å_from_-1_to_-2": ["O11–Ge1 2.193 → 2.386", "O10–Ge1 2.110 → 2.279", "O7–Ge1 2.104 → 2.269", "O6–Ge1 2.010 → 2.153", "O5–Ge1 1.983 → 2.106", "O1–Ge1 1.870 → 1.949"], "columns": "atom | place at x = 0, in Å from the defect's middle | move to x = 1, in Å | moments at x = 0 and 1, in μB | Bader charges likewise", "nearest_atoms": ["Mg1 | 0.01 1.36 1.06 | -0.01 0.01 -0.02 | 0.00 0.00 | 1.74 1.74", "Ge1 | -0.01 -1.36 -1.06 | -0.01 0.03 0.17 | 0.36 0.00 | 1.94 1.41", "O1 | -0.83 0.17 -0.38 | -0.10 0.15 -0.02 | 0.11 0.00 | -1.57 -1.63", "O2 | 0.79 2.95 1.86 | 0.00 0.00 0.00 | 0.00 0.00 | -1.72 -1.72", "O3 | -1.76 1.22 1.88 | -0.01 0.01 0.01 | 0.00 0.00 | -1.72 -1.72", "O4 | 1.02 -0.12 1.85 | 0.00 0.00 -0.02 | 0.00 0.00 | -1.72 -1.72", "O5 | -1.00 -2.90 -0.31 | -0.10 -0.14 0.01 | 0.12 0.00 | -1.61 -1.67", "O6 | 1.85 -1.52 -0.31 | 0.20 -0.01 0.01 | 0.13 0.00 | -1.61 -1.68", "O7 | -1.49 -1.44 -2.56 | -0.03 0.00 -0.03 | 0.05 0.00 | -1.64 -1.67", "O8 | 1.52 1.33 -0.40 | 0.00 -0.01 0.00 | 0.00 0.00 | -1.72 -1.72", "O9 | -0.72 2.69 -0.41 | 0.01 0.05 -0.02 | 0.00 0.00 | -1.72 -1.72", "O10 | 0.74 -0.08 -2.57 | 0.01 0.04 -0.04 | 0.06 0.00 | -1.64 -1.67", "O11 | 0.81 -2.71 -2.59 | 0.02 -0.02 -0.04 | 0.07 0.00 | -1.65 -1.69"]}, "curves_in_HSE06": {"columns": "x | Q in u½Å | the cell's energy in eV above its own minimum, of Ge_Al–Mg_Al(-1) | of Ge_Al–Mg_Al(-2). Brackets mark a point that the curve leaves out, as one charge's electrons are changing their state there or before it, and a dash one that wasn't obtained.", "points": ["-1.41 | -3.15 | 2.422 | –", "-1.01 | -2.25 | 1.379 | (4.520)", "-0.66 | -1.47 | 0.601 | (3.484)", "-0.32 | -0.72 | 0.145 | 2.376", "0.00 | 0.00 | 0.000 | 1.388", "0.25 | 0.56 | 0.084 | 0.784", "0.50 | 1.12 | 0.331 | 0.348", "0.75 | 1.68 | 0.731 | 0.086", "1.00 | 2.24 | 1.274 | 0.000", "1.32 | 2.95 | 2.154 | 0.136", "1.67 | 3.74 | 3.346 | 0.590", "2.05 | 4.57 | 4.804 | 1.386", "2.45 | 5.48 | 6.569 | 2.582"]}, "host_crystal": {"primitive_cell_Å": ["-4.7596 0.0000 0.0000", "2.3798 -4.1219 0.0000", "-2.3798 1.3740 4.3321"], "supercell_matrix": [[-2, -3, -1], [0, 2, -1], [3, 0, -1]], "nearest_image_Å": 12.7, "means_over_directions_in_r²SCAN": {"optical_permittivity": 3.1, "static_permittivity": 10.1, "mean_longitudinal_optical_phonon_meV": 108}, "masses_of_one_band_and_valley_in_HSE06": {"electron": {"density_of_states": 0.38, "harmonic_mean": 0.38}, "hole": {"density_of_states": 2.1, "harmonic_mean": 0.9}}}, "notes_on_the_results": {"notes_with_values_in_HSE06_unless_they_name_another_method": ["This Ge_Al–Mg_Al(-1) lies 0.03 eV above the lowest that was found at that charge. The level between the two charges' lowest states is at 5.69 eV from the valence band's edge.", "Ge_Al–Mg_Al(-1) is never the lowest charge (a negative U), by at least 0.40 eV: 0 and -2 are equal at 6.08 eV from the valence band's edge.", "In the search for starts this pair at -2 lay above its separated parts at every Fermi level, so there it isn't bound, and would last only while they can't move."]}, "run_times": ["HSE06 relaxation and search for lower electronic states in our DFT code, 3 runs (190 atoms): 19 to 27 s each on one H100.", "HSE06 in our DFT code: both charges' relaxations, the points of both curves, and the searches for lower electronic states (190 atoms): 161 s on one H100.", "HSE06 relaxation of the perfect supercell, and band edges in the primitive cell, in our DFT code (190 atoms): 22 s on one H200.", "HSE06 electron–phonon couplings with the band edges in our DFT code (190 atoms): 121 s on one H100.", "DD-r²SCAN in our DFT code: both charges' relaxations, the points of both curves, and the searches for lower electronic states (190 atoms): 243 s on one H100.", "DD-r²SCAN relaxation of the perfect supercell, and band edges in the primitive cell, in our DFT code (190 atoms): 14 s on one H200.", "HISS in our DFT code: both charges' relaxations, the points of both curves, and the searches for lower electronic states (190 atoms): 197 s on one H100.", "HISS relaxation of the perfect supercell, and band edges in the primitive cell, in our DFT code (190 atoms): 28 s on one H200.", "r²SCAN in our DFT code: both charges' relaxations, the points of both curves, and the searches for lower electronic states (190 atoms): 541 s on 32 vCPUs (Intel Xeon 6975P-C).", "r²SCAN relaxation of the perfect supercell, and band edges in the primitive cell, in our DFT code (190 atoms): 12 s on 32 vCPUs (AMD EPYC)."]}